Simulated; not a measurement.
{"formula": "Am(IO3)3", "space_group": "P2_1/c", "property": "magnetic ordering temperature, exchange couplings and magnons", "method": {"name": "r²SCAN fit to collinear orders' energies, with a classical Monte Carlo", "program": "The DFT code and UppASD 6.0.2", "known_error": "Our tests had too few crystals with such spins to give its error."}, "notes": ["These values belong to the calculated collinear order, which may well not be the real one, and another order would have others.", "The couplings are from the energies of collinear orders, with the relaxed crystal held. 14 runs were made, in cells of up to 104 atoms. The k-meshes have 12 to 24 points.", "The Curie–Weiss temperature is much rougher than an ordering temperature, and can have the wrong sign where couplings compete.", "With the same couplings, quantum spins S would have mean-field and Curie–Weiss temperatures (S + 1)/S times as large as these classical ones.", "The remaining notes are on the crystal's structure and ground state.", "Nearly all the compounds of Am from which the hull is built are copies of like elements' compounds, so a missing competing phase is likelier than usual.", "A partly filled 5f shell has several states in r²SCAN, and a calculation can end in one that is up to 0.1 eV per atom above the lowest, with another gap and another ranking of the magnetic orders. In our tests against measurement, r²SCAN bound trivalent americium too weakly, by about 0.8 eV for each Am atom, and tetravalent by 0.4. So it can make americium divalent where it really isn't.", "The ground state's moments on americium are the spins alone, without the orbital moments that spin–orbit coupling brings. In trivalent americium, the usual kind, the orbital moment cancels the spin, so americium may really have no moment.", "r²SCAN puts the filled 5f levels of americium too high and the empty ones too low, so the real gap may be much wider than r²SCAN's, as it was by 1.5 to 2 eV in our tests of three dioxides.", "The ground state's band edges weren't searched for again with spin–orbit coupling, so its gap with that may be too wide. The ground state's two gaps alone don't show whether spin–orbit coupling has inverted the bands.", "With spin–orbit coupling a gap in r²SCAN is usually too narrow, unless the bands are inverted, so it needn't be nearer the real one than the gap without.", "r²SCAN can choose the wrong magnetic order, or give one to a crystal that really has none."], "caution": "The crystal's structure or ground state is in some doubt; see the notes after the results.", "structure": {"cell": {"a": 7.242, "b": 8.634, "c": 13.559, "beta": 99.94}, "sites": [["Am", "4e", 0.1758, 0.2421, 0.1444], ["I", "4e", 0.1727, 0.7077, 0.1129], ["I", "4e", 0.2696, 0.0184, 0.8902], ["I", "4e", 0.3268, 0.5422, 0.8597], ["O", "4e", 0.0228, 0.523, 0.3855], ["O", "4e", 0.0282, 0.1725, 0.4838], ["O", "4e", 0.148, 0.6898, 0.8257], ["O", "4e", 0.1613, 0.5307, 0.1838], ["O", "4e", 0.2409, 0.2051, 0.8269], ["O", "4e", 0.3207, 0.0729, 0.0206], ["O", "4e", 0.3381, 0.029, 0.2348], ["O", "4e", 0.3611, 0.6623, 0.046], ["O", "4e", 0.4748, 0.1694, 0.6325]], "relaxed_in": "r²SCAN", "starting_structure": "a measured one from the Crystallography Open Database"}, "values": {"curie_temperature_K": null}, "ground_state": {"method": "r²SCAN", "program": "dft", "energy_above_hull_meV_per_atom": 0, "magnetic_order": "ferromagnetic", "kind_of_order_is_decided_in_this_method": false}, "notes_on_the_results": {"notes": ["Because of the f moments of Am, none of the figures below is given as a value.", "They are fitted to E = −Σ J e·e over pairs of unit vectors, so a positive J favours parallel spins. There are 7 couplings, out to 7.8 Å, which take in those of longer bonds. Of the couplings, 1 is too small to tell from none, and taken as none. The fit misses the energies by 0.01 meV per spin, where those energies span 1.0 meV per spin. The spins are Am 6.0 μB, by the orders' net moments. Spin–orbit coupling is left out, and the functional describes the f moments of Am badly, so what follows may be far from the truth.", "The chief couplings in meV, each with the first atom's number of such neighbours: Am–Am +0.02 (2 at 5.99 Å), +0.06 (1 at 6.18 Å), +0.21 (2 at 6.65 Å), +0.09 (2 at 6.78 Å), +0.18 (2 at 7.24 Å), +0.02 (1 at 7.83 Å).", "All of one atom's couplings add up to: Am +1.06 meV.", "In the model this order is stable against every small turn, so no spiral, canting or other order lies lower.", "In a classical Monte Carlo (UppASD) it orders at 3.0 K, against 4.1 K in mean field. The Curie–Weiss temperature is +4.1 K for these classical spins.", "Magnons, by UppASD's linear spin-wave theory without anisotropy: their band is 0.68 meV wide, and the stiffness D of ħω = Dq² is 2.2 meV Å², the geometric mean of three principal values that run from 1.6 to 3.7. That is an exchange stiffness A of 0.02 pJ/m.", "The remaining notes are on the crystal's structure and ground state.", "One structure of this formula that might lie lower, AmI₃O₉ (a second form in space group P2_1/c, with 52 atoms in its primitive cell), went uncalculated, so the energy above the hull may be too low.", "The magnetic order is undecided, since the lowest states are too close to rank with confidence."]}, "run_times": {"this_property": ["r²SCAN single point, 14 runs (spin-polarised): from 3.6 min (104 atoms, 12 k-points) to 13 min (104 atoms, 16 k-points) on 16 vCPUs, summing to 1.7 h.", "UppASD, classical Heisenberg Monte Carlo temperature scan with the model's ground state and spin waves (4 spins and 20 couplings per cell, supercells of some thousands of spins): 18 s on 16 vCPUs (AMD EPYC).", "Together these used 28 vCPU-hours."]}}